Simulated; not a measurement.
{"material": "amorphous SiO₂/largely crystalline HfO₂ with an oxide layer of 50% Nb and 50% Ti", "family": "dipole layers between amorphous silica and largely crystalline hafnia", "design": {"dopant": "Nb", "codopant": "Ti", "share": 50}, "added_cations_1e14_per_cm2": {"Nb": 3.63, "Ti": 3.63}, "method": "Learned potentials made this structure. NEP89 quenched the two films, and PET-MAD relaxed them, and then, with every mass set to 25 u, melted the middle of the stack at 5000 K, held it at 3200 K for 4.5 ps, cooled it to 1400 K in 9 ps and then to 100 K, and relaxed it. r²SCAN at 500 eV (PAW, Γ point, dipole correction) then relaxed it for up to 12 steps, towards 0.12 eV/Å. Atoms tagged 0 stayed where the potentials put them, and those tagged 2 moved as one body. The undoped stacks' and crystalline oxides' values were calculated beforehand in the DFT code, with the same PAW files. A threshold shift is the vacuum step of a blank, which is the same stack with a layer of HfO₂, less this stack's.", "check_against_measurements": "This method missed its check: for six elements, differences between mean shifts were 0.32 V off, where 0.25 was allowed and predicting no change gives 0.44. That supports a large change's direction, and not its size. The other quantities are unchecked. No measured shift was compared for Nb. Measured with Ti alone, in other stacks: about +0.25 V for 1 nm of its oxide (Maeng et al., Applied Physics Letters 96, 082905, 2010).", "limits": "There is no silicon channel, gate metal or fixed charge, and the layer was put at the interface by hand. The potentials have no explicit long-range electrostatics. PET-MAD's energies favour large dipoles more than r²SCAN's do, so it probably exaggerates differences between layers. The slab's free faces can set its gap. The melt's height is fixed by an assumed volume for each oxide, which the added thickness mostly repeats.", "note": "This is one small glass. Its step scatters from glass to glass by 0.6 to 1.2 V, depending on the layer, so only the mean of many is a prediction. A state's shares are as the DFT code divides it among the atoms, and another division would give other shares.", "zero_of_the_shifts": "The blank only adds HfO₂ to HfO₂, which should shift nothing, yet its vacuum step lies 0.26 ± 0.05 V from that of the stack with no layer, for an unknown cause. So the zero of these shifts is unsure by about that much, and those from the blank were mostly more negative than the measured ones. This layer's mean shift is negative from the blank and positive from the stack with no layer, so the calculation doesn't show which way it moves a threshold.", "threshold_shift_of_all_cells_V": {"mean": -0.101, "standard_error": 0.06, "cells": 127, "mean_from_the_stack_with_no_layer": 0.162}, "r2SCAN": {"vacuum_step_hafnia_less_silica_eV": -2.023, "slab_gap_eV": 3.179, "highest_filled_state_shares": {"O": 0.95, "Si": 0.03, "Hf": 0.0, "Ti": 0.01, "Nb": 0.0}, "lowest_empty_state_shares": {"O": 0.23, "Si": 0.0, "Hf": 0.03, "Ti": 0.49, "Nb": 0.24}, "threshold_shift_V": 0.398, "largest_force_left_eV_per_angstrom": 0.106, "dopants": {"Nb": {"effective_coordination_number": 4.64, "oxygen_bond_angstrom": 1.929, "share_of_its_oxygens_on_Si": 0.2, "share_of_its_oxygens_on_Hf": 0.6}, "Ti": {"effective_coordination_number": 4.28, "oxygen_bond_angstrom": 1.861, "share_of_its_oxygens_on_Si": 0.41, "share_of_its_oxygens_on_Hf": 0.35}}, "Si_O_Si_bridges": 40, "oxygens_on_one_Si": 16, "O_O_bonds": 0}, "structure_from_the_learned_potentials": {"cell_angstrom": [10.5, 10.5, 30.0], "elements": "O Si O O O O O O O O O O O Si Si Si O O Si Si O O O O Si Si O Si Si O Si O Si O O O O Si O Si Si O O O Si O O O O O Si O O O O O O O Si O Si O Si O O Si Si Si Si O O O O Hf O O O Hf O O O Hf O O Hf O O Hf Hf O O Hf O O O O Hf O O O O Hf Hf O Hf O Hf Hf O Hf O O O Hf O O Hf O O Hf O O O Hf Hf O Hf O O O O Hf Hf O O Hf O O O O O Hf O O O Ti O Nb O O O Nb Nb O O O O Ti Nb Ti Ti O O O O O O O O O", "tags": "10011000111011110011001000001110011011000111110101101001111000011100110012112122211122112221111112212122222121121222112122112111221221122111222111111111111111111111111111", "positions_angstrom": [[9.181, 8.829, 14.5], [8.002, 7.991, 6.384], [7.133, 3.147, 7.755], [8.031, 6.489, 9.773], [1.266, 6.57, 11.004], [8.863, 3.274, 5.847], [6.727, 7.056, 5.998], [1.797, 2.548, 8.834], [0.964, 7.102, 13.666], [3.096, 1.792, 13.137], [3.152, 8.006, 10.078], [3.029, 1.208, 6.92], [0.249, 3.028, 13.518], [5.012, 8.779, 12.671], [9.986, 3.623, 12.179], [4.862, 4.51, 14.78], [7.755, 9.486, 5.722], [6.931, 1.698, 5.498], [4.832, 5.77, 11.952], [3.23, 9.078, 18.666], [6.109, 5.636, 8.13], [7.339, 0.576, 7.859], [0.229, 3.096, 10.815], [2.779, 5.827, 8.736], [5.842, 5.8, 6.543], [6.678, 1.872, 8.626], [9.803, 2.257, 8.303], [6.895, 0.259, 6.3], [4.509, 8.816, 9.776], [1.978, 4.809, 12.858], [0.928, 5.993, 12.486], [10.271, 7.116, 8.515], [10.006, 3.238, 6.985], [10.449, 9.841, 12.364], [5.127, 4.838, 13.217], [5.298, 10.439, 6.302], [6.068, 5.597, 10.925], [7.581, 1.856, 11.624], [10.113, 4.796, 7.43], [2.876, 5.554, 7.136], [8.895, 7.682, 9.174], [6.86, 2.13, 10.197], [8.468, 3.146, 12.013], [8.441, 0.532, 11.318], [10.149, 10.022, 13.943], [5.006, 9.508, 11.188], [8.03, 8.326, 7.969], [3.586, 5.422, 11.009], [1.516, 6.285, 6.551], [6.439, 8.509, 13.433], [9.751, 10.18, 10.952], [4.183, 9.732, 8.468], [6.69, 1.646, 12.957], [0.881, 2.665, 6.335], [4.234, 6.1, 6.412], [9.303, 8.818, 10.232], [4.21, 8.762, 17.412], [3.955, 9.612, 13.593], [2.659, 6.471, 10.197], [3.01, 3.944, 6.943], [10.464, 6.344, 7.092], [6.355, 4.455, 5.728], [4.367, 0.51, 7.506], [9.991, 5.236, 12.318], [0.263, 0.573, 10.036], [6.437, 6.345, 9.547], [2.219, 2.569, 7.254], [7.271, 3.165, 6.142], [0.391, 2.118, 9.536], [5.692, 7.774, 9.431], [9.401, 7.14, 6.085], [5.075, 1.674, 8.408], [6.099, 10.058, 18.715], [9.104, 10.039, 24.074], [8.905, 9.352, 18.825], [8.748, 6.629, 18.347], [5.604, 8.575, 22.68], [9.265, 5.981, 20.269], [2.104, 0.798, 22.494], [2.105, 3.323, 22.682], [7.354, 0.832, 24.449], [7.182, 8.341, 18.922], [5.204, 1.945, 18.73], [8.981, 1.706, 18.983], [7.353, 7.456, 22.97], [3.852, 6.083, 24.441], [2.159, 2.534, 18.968], [5.709, 10.391, 16.782], [2.104, 10.04, 24.075], [3.855, 8.891, 24.501], [9.102, 0.792, 22.491], [5.542, 0.547, 20.396], [7.191, 1.797, 20.717], [10.354, 0.748, 16.889], [3.868, 1.917, 20.86], [7.366, 6.912, 20.65], [7.232, 2.822, 18.67], [3.854, 0.833, 24.445], [2.104, 8.573, 22.683], [5.596, 6.906, 18.65], [5.605, 6.049, 22.489], [2.095, 6.339, 20.371], [3.854, 2.208, 22.974], [9.104, 3.318, 22.685], [5.604, 4.792, 24.07], [7.351, 3.642, 24.5], [3.852, 7.459, 22.972], [10.28, 2.253, 15.606], [7.353, 8.89, 24.497], [2.048, 0.862, 20.282], [3.919, 7.182, 20.934], [0.355, 3.64, 24.5], [10.104, 3.533, 17.208], [5.605, 10.041, 24.074], [9.106, 8.57, 22.682], [0.351, 6.081, 24.45], [8.874, 0.297, 20.417], [10.456, 5.644, 15.876], [9.107, 6.042, 22.489], [0.002, 3.186, 19.118], [2.098, 6.047, 22.491], [3.854, 3.642, 24.5], [0.656, 5.042, 19.665], [0.205, 9.715, 17.945], [0.353, 7.453, 22.975], [0.365, 10.208, 20.09], [5.438, 5.918, 20.396], [0.308, 7.229, 20.879], [0.354, 8.889, 24.502], [7.353, 6.084, 24.441], [2.166, 10.285, 18.313], [2.104, 4.791, 24.073], [7.353, 2.205, 22.975], [7.437, 4.326, 17.34], [7.219, 9.639, 20.737], [0.354, 2.204, 22.974], [5.604, 3.325, 22.68], [2.723, 6.737, 16.185], [6.789, 10.428, 15.056], [0.455, 2.122, 20.869], [5.606, 0.799, 22.493], [9.104, 4.79, 24.074], [0.352, 0.83, 24.446], [9.334, 0.868, 14.357], [4.496, 7.262, 12.472], [2.208, 3.276, 13.813], [6.9, 8.652, 16.79], [8.707, 5.533, 16.727], [3.837, 4.798, 17.893], [5.868, 4.111, 19.674], [8.75, 4.131, 19.768], [7.134, 1.932, 14.841], [3.928, 3.403, 19.148], [6.954, 1.592, 16.9], [4.032, 0.615, 15.881], [3.764, 9.863, 20.053], [1.184, 10.006, 14.566], [7.47, 8.524, 14.949], [2.873, 0.456, 14.458], [1.036, 7.029, 15.52], [4.245, 6.524, 17.095], [5.761, 3.188, 15.079], [2.411, 7.689, 18.913], [1.75, 2.045, 15.249], [7.88, 6.625, 15.544], [3.538, 4.731, 20.479], [0.402, 8.254, 16.674], [3.332, 4.09, 15.0], [5.2, 5.797, 15.753], [8.47, 3.16, 15.07]]}, "structure_after_r2SCAN": {"cell_angstrom": [10.5, 10.5, 30.0], "elements": "O Si O O O O O O O O O O O Si Si Si O O Si Si O O O O Si Si O Si Si O Si O Si O O O O Si O Si Si O O O Si O O O O O Si O O O O O O O Si O Si O Si O O Si Si Si Si O O O O Hf O O O Hf O O O Hf O O Hf O O Hf Hf O O Hf O O O O Hf O O O O Hf Hf O Hf O Hf Hf O Hf O O O Hf O O Hf O O Hf O O O Hf Hf O Hf O O O O Hf Hf O O Hf O O O O O Hf O O O Ti O Nb O O O Nb Nb O O O O Ti Nb Ti Ti O O O O O O O O O", "tags": "10011000111011110011001000001110011011000111110101101001111000011100110012112122211122112221111112212122222121121222112122112111221221122111222111111111111111111111111111", "positions_angstrom": [[9.073, 8.702, 14.4], [8.002, 7.991, 6.384], [7.133, 3.147, 7.755], [8.015, 6.506, 9.788], [1.214, 6.522, 10.962], [8.863, 3.274, 5.847], [6.727, 7.056, 5.998], [1.797, 2.548, 8.834], [0.841, 7.03, 13.597], [2.95, 1.65, 13.05], [3.121, 7.982, 10.08], [3.029, 1.208, 6.92], [0.134, 2.956, 13.483], [4.916, 8.686, 12.633], [9.896, 3.575, 12.145], [4.785, 4.35, 14.677], [7.755, 9.486, 5.722], [6.931, 1.698, 5.498], [4.769, 5.705, 11.909], [2.991, 8.808, 18.513], [6.109, 5.636, 8.13], [7.339, 0.576, 7.859], [0.165, 3.045, 10.806], [2.779, 5.827, 8.736], [5.842, 5.8, 6.543], [6.678, 1.872, 8.626], [9.803, 2.257, 8.303], [6.895, 0.259, 6.3], [4.476, 8.796, 9.76], [1.87, 4.722, 12.801], [0.84, 5.922, 12.42], [10.271, 7.116, 8.515], [10.006, 3.238, 6.985], [10.444, 9.826, 12.339], [5.07, 4.724, 13.135], [5.298, 10.439, 6.302], [6.02, 5.597, 10.901], [7.543, 1.796, 11.602], [10.113, 4.796, 7.43], [2.876, 5.554, 7.136], [8.895, 7.682, 9.174], [6.832, 2.116, 10.194], [8.376, 3.103, 12.034], [8.46, 0.526, 11.263], [10.047, 9.908, 13.902], [4.95, 9.464, 11.189], [8.03, 8.326, 7.969], [3.517, 5.351, 10.988], [1.516, 6.285, 6.551], [6.364, 8.366, 13.336], [9.77, 10.171, 10.917], [4.183, 9.732, 8.468], [6.63, 1.486, 12.898], [0.881, 2.665, 6.335], [4.234, 6.1, 6.412], [9.307, 8.802, 10.236], [3.988, 8.545, 17.265], [3.876, 9.502, 13.581], [2.628, 6.446, 10.191], [3.01, 3.944, 6.943], [10.464, 6.344, 7.092], [6.355, 4.455, 5.728], [4.367, 0.51, 7.506], [9.897, 5.187, 12.257], [0.298, 0.543, 10.007], [6.425, 6.353, 9.54], [2.219, 2.569, 7.254], [7.271, 3.165, 6.142], [0.391, 2.094, 9.518], [5.671, 7.775, 9.415], [9.401, 7.14, 6.085], [5.075, 1.674, 8.408], [5.903, 9.841, 18.557], [8.813, 9.71, 23.923], [8.642, 9.138, 18.622], [8.519, 6.37, 18.205], [5.313, 8.246, 22.53], [8.992, 5.707, 20.118], [1.813, 0.469, 22.343], [1.814, 2.995, 22.531], [7.064, 0.503, 24.299], [6.952, 8.084, 18.77], [4.935, 1.697, 18.582], [8.701, 1.461, 18.84], [7.062, 7.128, 22.819], [3.561, 5.754, 24.29], [1.883, 2.263, 18.835], [5.527, 10.171, 16.636], [1.813, 9.712, 23.924], [3.564, 8.562, 24.35], [8.811, 0.464, 22.34], [5.278, 0.274, 20.241], [6.918, 1.517, 20.588], [10.214, 0.639, 16.82], [3.595, 1.622, 20.709], [7.09, 6.629, 20.511], [6.969, 2.604, 18.554], [3.563, 0.504, 24.294], [1.813, 8.245, 22.532], [5.334, 6.673, 18.526], [5.314, 5.721, 22.338], [1.808, 6.071, 20.212], [3.563, 1.879, 22.824], [8.813, 2.99, 22.534], [5.313, 4.463, 23.92], [7.06, 3.314, 24.349], [3.562, 7.13, 22.821], [10.185, 2.146, 15.526], [7.062, 8.562, 24.346], [1.79, 0.576, 20.131], [3.633, 6.893, 20.787], [0.064, 3.311, 24.349], [9.888, 3.389, 17.128], [5.314, 9.713, 23.923], [8.815, 8.241, 22.531], [0.06, 5.752, 24.299], [8.611, 0.032, 20.253], [10.326, 5.392, 15.737], [8.816, 5.714, 22.338], [-0.26, 2.914, 19.009], [1.807, 5.718, 22.34], [3.564, 3.313, 24.349], [0.38, 4.77, 19.531], [-0.045, 9.517, 17.792], [0.062, 7.124, 22.824], [0.102, 9.92, 19.932], [5.159, 5.657, 20.248], [0.036, 6.955, 20.733], [0.064, 8.561, 24.351], [7.062, 5.755, 24.291], [1.927, 10.021, 18.186], [1.813, 4.462, 23.922], [7.062, 1.877, 22.825], [7.228, 4.121, 17.262], [6.969, 9.348, 20.588], [0.063, 1.876, 22.823], [5.313, 2.996, 22.529], [2.549, 6.517, 16.059], [6.709, 10.243, 14.986], [0.164, 1.796, 20.724], [5.316, 0.47, 22.342], [8.813, 4.461, 23.923], [0.061, 0.501, 24.295], [9.22, 0.758, 14.309], [4.379, 7.175, 12.465], [2.105, 3.16, 13.724], [6.66, 8.382, 16.639], [8.543, 5.252, 16.575], [3.624, 4.548, 17.731], [5.585, 3.841, 19.565], [8.488, 3.855, 19.681], [7.056, 1.762, 14.777], [3.652, 3.146, 18.974], [6.739, 1.405, 16.788], [3.864, 0.501, 15.831], [3.533, 9.571, 19.904], [1.062, 9.883, 14.579], [7.358, 8.329, 14.852], [2.736, 0.332, 14.39], [0.856, 6.818, 15.432], [4.062, 6.301, 16.973], [5.67, 3.022, 14.96], [2.177, 7.416, 18.754], [1.654, 1.945, 15.176], [7.775, 6.405, 15.411], [3.248, 4.455, 20.311], [0.172, 8.022, 16.576], [3.257, 3.93, 14.902], [5.098, 5.623, 15.668], [8.347, 3.048, 15.042]]}, "run_times": ["melt and quench of 2 cells with the learned potential PET-MAD, 64 runs (170 atoms): 3,146 to 6,176 s each on 4 vCPUs (AMD EPYC, Intel Xeon).", "r²SCAN relaxation, 128 runs (170 atoms): 121 to 944 s each on 16 vCPUs (AMD EPYC, Intel Xeon).", "HSE06 single point, 4 runs (170 atoms): 525 to 1,645 s each on 16 vCPUs (AMD EPYC, Intel Xeon)."]}